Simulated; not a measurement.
{"step": "CH3O* → CH3* + O*", "face": "ScSi(010)", "about": "Part of a network of reactions for the thermal atomic layer deposition of ScSi on itself. The slab was cut from the crystal at rev-vdW-DF2's lattice (a = 3.975, b = 9.870, c = 3.658 Å), and is 7.6 Å thick, with its lowest 50% of atoms held and Sc and Si outermost. In rev-vdW-DF2 it had the lowest surface energy of 26 endings of 9 low-index faces that aren't polar, each in its smallest cell, at chemical potentials midway between those of the film's equilibria with its two neighbouring solids. In rev-vdW-DF2's tests of this slab with Cl, CO and an adatom, a finer k-mesh than the energies' moved an energy of adsorption by up to 0.01 eV (0.6%), a wider cell (where the site was the same) by 0.007 eV (0.3%), and more held layers by 0.02 eV (1.1%), where the percentages are of those energies' mean size. Its low work function can bring the program's warning of density in the vacuum, but 7.5 Å more vacuum moved the energies of HN(CH₃)₂, CH₃ and Br by at most 0.001 eV (0.1% of their binding).", "method": "Plane-wave PAW DFT in our DFT code. rev-vdW-DF2 made the structures and vibrations, from starts that learned potentials proposed, and r²SCAN+rVV10, optB88-vdW and RPBE are single points on those structures. optB88-vdW is close kin to rev-vdW-DF2, so their agreement shows little, and RPBE has no dispersion, so it binds large fragments too weakly. A star marks what is adsorbed. Each fragment is alone in its cell on a clean face, where a film that grows is crowded and rough. Energies are electronic, with no zero-point energy unless they say so. The slab is Sc32Si32, with its lowest 32 atoms held, in a cell of 1.16 nm² by 25 Å, with a dipole correction. Its k-mesh is 2×2 shifted for structures and 3×3 for energies, which are extrapolated from a Gaussian smearing of 0.2 eV. Each energy had a search for lower electronic states. rev-vdW-DF2's also tested for a magnet, and the other methods have spin only where it found one. Wavenumbers are with the slab held still, so by the reduced mass the stretch of a bond to one of its atoms is too low, by up to about half where that atom is much the lighter. Reactants and products are each at their lowest found, and apart, from runs that aren't among those timed here. Atoms count as bonded within 1.22 times the sum of their covalent radii plus 0.1 Å, and hollows of different stacking aren't told apart.", "search": "The learned potential PET-MAD began 18 scans and 40 guesses with the bonds half made, and refined the lowest, which it also tried at 24 other places. Another learned potential climbed from 32 copies of the lowest tops. DFT tried 3 of the lowest paths, and a lower one may exist. Moves between sites and conformers are taken to be faster than the step. One calculator jumped between all these structures, which is the likely cause of any warning on its trajectory's energy.", "known_errors": ["Against 15 barriers of small molecules on Ru, Rh, Ir and NiAl, derived from measurements (three are those of functionals that match molecular beams, one of them RPBE), the mean absolute error was 0.41 eV (46% of the mean size) in rev-vdW-DF2, 0.50 (55%) in r²SCAN+rVV10, 0.35 (39%) in optB88-vdW and 0.16 (18%) in RPBE. On average rev-vdW-DF2 put the 7 from the gas 0.56 eV (77%) too low, the 5 splittings on the surface 0.29 eV (31%) too low and the 3 recombinations 0.28 eV (22%) too high. In rev-vdW-DF2, 29 differences between them of over 0.2 eV (0.87 on average) were 58% off, and 86% had the right sign. So rev-vdW-DF2 missed our pass mark (0.2 eV and 25%, with differences under 50% off and 85% right in sign). RPBE met it. Trends between faces are barely tested. No measured case had a halogen, a precursor or a large ligand, or was on Mo or a silicide.", "A random 162 steps were searched again on PET-MAD alone, about three times as hard and from another seed. In rev-vdW-DF2 its top was over 0.1 eV lower (about 14% of a typical barrier) in 24, and that much higher in 11. Only 10 of the lower ones were converged saddles that lead to the products, and those were at most 0.5 eV lower.", "As a test of the program alone, VASP made r²SCAN+rVV10 single points on the same structures for 1099 steps of smaller fragments without spin. Its barriers differed from our DFT code's by a mean 0.004 eV (0.6% of their mean size), and by at most 0.03."], "outcome": "The top is a saddle that was converged on DFT's forces, with a negative curvature along its mode. DFT relaxations from its two sides gave the structures before and after it. Those could stop at 0.05 eV/Å, so either may be a shelf and no true minimum.", "top_above_the_reactants_eV": {"rev-vdW-DF2": 1.63, "r²SCAN+rVV10": 1.69, "optB88-vdW": 1.57, "RPBE": 1.65, "range": "0.12 eV, 7% of their mean size (0.12 eV without RPBE)"}, "reaction_energy_eV": {"rev-vdW-DF2": -0.75, "r²SCAN+rVV10": -0.78, "optB88-vdW": -0.83, "RPBE": -0.73, "range": "0.10 eV, 13% of their mean size (0.08 eV without RPBE)", "signs": "agree"}, "rates": {"about": "By transition-state theory, at kT/h over the highest in free energy of the top and the two sides, with no tunnelling, diffusion or count of equivalent paths. Where two fragments meet, a constant is per site, and is to be multiplied by both coverages. The adsorbate's atoms vibrate harmonically on a rigid slab, with imaginary modes and those under 50 cm⁻¹ raised to that, which understates the entropy of what is loosely bound.", "°C": [200, 300, 400], "forward": {"rev-vdW-DF2_zero_point_change_to_the_top_eV": -0.13, "rev-vdW-DF2_prefactor_over_the_top_at_300_°C_per_s": "9.1e+12", "log10_rate_constant_per_s": {"rev-vdW-DF2": [-3.1, -0.2, 1.9], "r²SCAN+rVV10": [-3.8, -0.7, 1.4], "optB88-vdW": [-2.5, 0.3, 2.3], "RPBE": [-3.4, -0.4, 1.7], "range": [1.3, 1.0, 0.9], "range_without_RPBE": [1.3, 1.0, 0.9]}}, "backward": {"rev-vdW-DF2_zero_point_change_to_the_top_eV": -0.02, "rev-vdW-DF2_prefactor_over_the_top_at_300_°C_per_s": "2.0e+13", "log10_rate_constant_per_s": {"rev-vdW-DF2": [-11.9, -7.4, -4.3], "r²SCAN+rVV10": [-12.9, -8.3, -5.1], "optB88-vdW": [-12.2, -7.7, -4.5], "RPBE": [-12.0, -7.5, -4.4], "range": [1.0, 0.9, 0.8], "range_without_RPBE": [1.0, 0.9, 0.8]}}}, "in_rev-vdW-DF2": {"apart": {"CH3O*": "O to 2 Sc", "CH3*": "C to 2 Sc", "O*": "O to 2 Sc"}, "along_the_path": {"before": {"eV_against_the_top_on_the_structures_mesh": -1.61, "parting_C1–O5_Å": 1.42, "bonded": "O to 2 Sc"}, "top": {"eV_against_the_top_on_the_structures_mesh": 0.0, "parting_C1–O5_Å": 2.1, "bonded": "C to 1 Sc; O to 2 Sc"}, "after": {"eV_against_the_top_on_the_structures_mesh": -2.0, "parting_C1–O5_Å": 3.23, "bonded": "C to 2 Sc; O to 2 Sc"}}, "at_the_top": {"bonds_to_the_slab_Å": {"C1–Sc(s)": [2.68], "O5–Sc(s)": [1.96, 2.05]}, "own_bonds_Å": {"C1–H2": 1.1, "C1–H3": 1.09, "C1–H4": 1.09}, "bader_charge_e": -1.16, "bader_charges_e": {"C1": -0.11, "H2": -0.03, "H3": 0.01, "H4": 0.04, "O5": -1.08}, "work_function_eV": {"clean": 2.93, "with_it": 3.26}, "d_band_centre_of_the_bonded_atoms_when_clean_eV": 1.38, "moment_of_the_cell_μB": 0.64, "largest_move_of_a_slab_atom_Å": 0.41, "wavenumbers_cm-1": "486i 77 105 127 175 286 423 526 560 882 1352 1368 2921 3100 3174", "structure_Å": "C1 0.00 0.00 2.68; H2 0.91 0.52 2.35; H3 0.08 -1.08 2.69; H4 -0.52 0.46 3.52; O5 -1.74 0.10 1.51; Sc(s) -0.56 1.10 0.30; Sc(s) -2.69 -1.20 0.25"}}, "notes": ["The top's structure and vibrations were found without spin. Its single point has spin, which lowers it by 0.03 eV in rev-vdW-DF2."], "run_times": ["a search for a fragment's poses with the learned potential PET-MAD (69 atoms): 115 s on 16 vCPUs (Intel Xeon).", "a search for a step's saddles with the learned potential PET-MAD (69 atoms): 1,073 s on 16 vCPUs (Intel Xeon).", "rev-vdW-DF2 search for a saddle and its ends in our DFT code, with the learned potential PET-MAD choosing the steps, 2 runs (69 atoms): 560 to 716 s each on 16 vCPUs (AMD EPYC, Intel Xeon).", "rev-vdW-DF2 relaxation of a slab in our DFT code (64 atoms): 66 s on 16 vCPUs (Intel Xeon).", "rev-vdW-DF2 single point on a slab in our DFT code, with a search for lower electronic states, 3 runs (64 to 69 atoms): 26 to 396 s each on 16 vCPUs (AMD EPYC, Intel Xeon).", "r²SCAN+rVV10 single point on a slab in our DFT code, with a search for lower electronic states, 2 runs (64 to 69 atoms): 99 to 237 s each on 16 vCPUs (AMD EPYC).", "optB88-vdW single point on a slab in our DFT code, with a search for lower electronic states, 2 runs (64 to 69 atoms): 34 to 330 s each on 16 vCPUs (AMD EPYC, Intel Xeon).", "RPBE single point on a slab in our DFT code, with a search for lower electronic states, 2 runs (64 to 69 atoms): 48 to 136 s each on 16 vCPUs (AMD EPYC, Intel Xeon).", "searches for saddles and their ends with a learned potential, and not DFT (69 atoms): 25 s on one shared H100.", "rev-vdW-DF2 force constants of an adsorbate by finite differences in our DFT code (69 atoms): 383 s on 16 vCPUs (AMD EPYC)."]}